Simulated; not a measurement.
{"formula": "GeF4", "space_group": "I-43m", "property": "band gap under pressure", "method": {"name": "r²SCAN+rVV10, from cells of slightly less and more volume with the shape and atoms relaxed, at 0 K", "program": "dft", "known_error": "In our tests of r²SCAN on nine mostly stiff crystals without moments, the gap's dE/d ln V was on average 1.0 eV from the measured one and its dE/dP 7 meV per GPa, though a soft crystal's error per GPa can be many times that."}, "notes": ["Its molecules, chains or layers are only weakly bound to one another, so the modulus, and any slope per GPa, is rough.", "The remaining notes are on the crystal's structure and ground state.", "A real form can lie above another if it is made at high pressure or temperature. DFT can also misrank two forms, as r²SCAN puts rutile above anatase, and hcp Co above bcc.", "In a crystal of molecules, the gap in r²SCAN+rVV10 was typically 35 to 45% narrower than by G₀W₀ in our tests."], "structure": {"cell": {"a": 5.271}, "sites": [["Ge", "2a", 0, 0, 0], ["F", "8c", 0.1852, 0.1852, 0.1852]], "relaxed_in": "r²SCAN+rVV10", "starting_structure": "a measured one from the Crystallography Open Database"}, "values": {"gap_slope_with_pressure_meV_per_GPa": -126, "gap_slope_with_log_volume_eV": 1.83, "least_direct_gap_slope_with_log_volume_eV": 1.64, "hydrostatic_bulk_modulus_GPa": 14.5}, "ground_state": {"method": "r²SCAN+rVV10", "program": "dft", "energy_above_hull_meV_per_atom": 25, "band_gap_eV": 6.32, "magnetic_order": "none"}, "notes_on_the_results": {"notes": ["With 2% less and more volume (steps of 0.02 in ln V), and the shape and atoms relaxed, the pressure changes by +0.31 and −0.27 GPa, which is a bulk modulus of 14.5 GPa.", "The r²SCAN+rVV10 gap changes by −37 meV when squeezed and by +37 meV when stretched, so dE/d ln V is 1.83 eV and dE/dP is −126.4 meV per GPa.", "The least direct gap changes by −33 meV when squeezed and by +33 meV when stretched, so its dE/d ln V is 1.64 eV and its dE/dP is −113.5 meV per GPa.", "The remaining notes are on the crystal's structure and ground state.", "Its volume ends 11% smaller than in the measured structure from which it began. The calculation leaves out thermal and zero-point expansion.", "The crystal lies 25 meV per atom above another structure of this formula, one from our own calculations in space group Cmce, whose strongest bonds, judged by their lengths, form layers."]}, "run_times": {"this_property": ["r²SCAN+rVV10 relaxation in a fixed cell, 3 runs (5 atoms, 8×8×8 k-mesh): from 7 s (1 step) to 11 s (3 steps) on 4 vCPUs (Intel Xeon), summing to 28 s.", "r²SCAN+rVV10 single point with band energies, 3 runs (5 atoms, 5×5×5 k-mesh, bands at 32 k-points): 4 s each on 4 vCPUs (Intel Xeon), summing to 12 s.", "Together these used 2.7 vCPU-minutes."]}}